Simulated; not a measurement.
{"formula": "Zr", "space_group": "P6_3/mmc", "property": "the elastic constants, and the bulk, shear and Young's moduli, in HSE06", "method": {"name": "small strains in HSE06, starting from the crystal as relaxed in HSE06", "program": "dft", "run_in": "HSE06", "as_run": ["The DFT code strained the relaxed crystal in HSE06. Its stresses are corrected for a coarse k-mesh by runs of r²SCAN. r²SCAN has next to no gap there, so that correction is rough."], "in_general": "The crystal is relaxed in HSE06, with D3 dispersion if its ground state is in HSE06+D3 or has layers, chains or molecules, and strained slightly along each independent direction, in its magnetic order. Each cell's atoms are relaxed on a coarse k-mesh, and r²SCAN's change of stress on a fine one corrects for that, except in magnetic, correlated or nearly gapless insulators. The moduli are Hill's means at 0 K. The DFT code relaxes the crystal and each strained cell's atoms, and gives the stresses. Our own scripts combine them and fit the constants."}, "caution": "Some of these results are doubtful; see the notes after them.", "structure": {"cell": {"a": 3.249, "c": 5.139}, "sites": [["Zr", "2c", "1/3", "2/3", 0.25]], "relaxed_in": "HSE06", "starting_structure": "a measured one from the Crystallography Open Database"}, "values": {"bulk_modulus_in_HSE06_in_GPa": 99, "shear_modulus_in_HSE06_in_GPa": 53, "Young's_modulus_in_HSE06_in_GPa": 134}, "notes_on_the_results": {"notes": ["The DFT code strained the relaxed crystal in HSE06. Its stresses are corrected for a coarse k-mesh by runs of r²SCAN. r²SCAN has next to no gap there, so that correction is rough.", "Elastic constants in GPa (atoms relaxed under strains of about 2%, x along a and y in the plane of a and b): C₁₁ = 171, C₁₂ = 61.2, C₁₃ = 61.5, C₃₃ = 180, C₄₄ = 48.0.", "A polycrystal, by Hill's mean: bulk modulus 99.0 GPa, shear modulus 52.6 GPa, Young's modulus 134 GPa, Poisson's ratio 0.27.", "With 1,764 k-points on the coarse mesh in place of 1,152, the bulk and shear moduli are 99.0 and 53.0 GPa, and single strains' stiffnesses move by up to 2%.", "Held at the hybrid's lattice and not its own, and with its atoms relaxed, r²SCAN gives a bulk modulus of 95.5 GPa and a shear modulus of 41.0 GPa."], "on_the_method": {"caveats": ["With 1,764 k-points on the coarse mesh in place of 1,152, the bulk and shear moduli are 99.0 and 53.0 GPa, and single strains' stiffnesses move by up to 2%."]}}, "run_times": {"this_calculation": ["r²SCAN relaxation in a fixed cell for the elastic constants, 5 runs (2 atoms, 10,000 k-points): from 3 s (1 step) to 45 s (3 steps) on 16 vCPUs, summing to 1.8 min.", "HSE06 relaxation in a fixed cell for the elastic constants, 4 runs (2 atoms, 1,152 k-points): from 39 s (1 step) to 6.1 min (2 steps) on 16 vCPUs (AMD EPYC), summing to 8.4 min.", "r²SCAN single point for the elastic constants, 10 runs (2 atoms): from 2 s (1,152 k-points) to 7 s (1,764 k-points) on 4 vCPUs (AMD EPYC), summing to 48 s.", "r²SCAN single point for the elastic constants, 2 runs (2 atoms, 10,000 k-points): 6 to 16 s each on 16 vCPUs.", "HSE06 single point for the elastic constants, 4 runs (2 atoms, 1,764 k-points): 34 s to 5.0 min each on 16 vCPUs, summing to 9.8 min.", "Together these used 5.5 vCPU-hours."]}}